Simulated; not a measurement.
{"formula": "Mg2In2Se5", "space_group": "P-3m1", "property": "point defect", "of": {"defect": "Se on In's site"}, "method": {"name": "r²SCAN+rVV10 supercell at one k-point, searched from several starting structures in PBEsol, corrected for its size, and set against HSE06's band edges", "program": "VASP 6.6.1, with our DFT code for the band edges and the permittivity, and pydefect 0.10.1 for the correction", "known_error": "This sort of defect wasn't checked systematically, but donors' levels deeper than 0.1 eV were 0.4 eV from measured ones on average, and anion vacancies' 0.6 eV, and localised holes were up to 0.8 eV too deep; formation energies were 0.5 eV off for Schottky and Frenkel pairs, nearly all in halides, and a like calculation of neutral oxygen vacancies was 0.8 eV off."}, "notes": ["Charges from +3 to −3 were calculated, in a supercell of 63 atoms whose images lie 10.6 Å apart. There, at one mean-value k-point, away from Γ, VASP relaxed 26 defect structures with PBEsol, and then, with r²SCAN+rVV10, the best at each charge that the defect held. A relaxation stops, often at its first step in the second functional, once it is predicted to gain under 4 meV more in the first or 8 meV in the second, and that gain is counted. One that runs out of steps may have up to 50 meV left. The size correction (after Kumagai and Oba) uses a static permittivity of 9.0 to 13.5 by axis.", "Only the nearest neighbours are listed, so longer bonds may be left out."], "caution": "Some of these results are doubtful; see the notes after them.", "values": {"host_band_gap_eV": 1.45, "stable_charges": [1, 0, -1], "transition_levels": [{"charges": "+1/0", "above_valence_band_eV": null, "below_conduction_band_eV": null}, {"charges": "0/-1", "above_valence_band_eV": 0.89, "below_conduction_band_eV": 0.55, "kind": "hole localised at the defect"}], "formation_energy_with_fermi_level_at_valence_band_top_eV": {"+1": 1.21, "0": 1.47, "-1": 2.36, "-2": 4.02, "-3": 5.61}, "formation_energy_with_fermi_level_in_mid_gap_eV": 1.47, "growth_for_these_energies": {"favours_the_defect": "most", "chemical_potentials_from_elements_at_0_K_eV": {"Se": -0.07, "In": -1.64}, "in_equilibrium_with": ["the phases into which the crystal would decompose, in its place", "solid MgSe from the Materials Project", "solid MgIn₂Se₄ from the Materials Project", "solid MgSe₂ from the Materials Project"]}, "opposite_growth": {"chemical_potentials_from_elements_at_0_K_eV": {"Se": -0.86, "In": -0.45}, "in_equilibrium_with": ["the phases into which the crystal would decompose, in its place", "solid MgSe from the Materials Project", "solid MgIn₂Se₄ from the Materials Project", "solid InSe from the Materials Project"], "adds_to_formation_energy_eV": 1.99}, "unpaired_electrons": {"+1": 0, "0": 1, "-1": 0}, "capture_of_a_carrier": {"charge_before": 0, "captures": "electron", "zero_phonon_line_eV": 0.55, "relaxation_energy_eV": 0.57, "mean_phonon_energy_meV": 21, "huang_rhys_factor": 27.1, "classical_barrier_to_nonradiative_capture_eV": 0.0, "emission_peak_if_radiative_eV": null, "emission_width_at_300_K_eV": null}}, "structure": {"cell": {"a": 4.021, "c": 16.431}, "sites": [["Mg", "2d", "1/3", "2/3", 0.0957], ["In", "2d", "1/3", "2/3", 0.6714], ["Se", "1a", 0, 0, 0], ["Se", "2d", "1/3", "2/3", 0.404], ["Se", "2d", "1/3", "2/3", 0.8233]], "relaxed_in": "r²SCAN+rVV10", "starting_structure": "a calculated one, made by putting other elements into a structure from the Materials Project or the Crystallography Open Database and relaxing it with the learned potential PET-OMat"}, "ground_state": {"method": "r²SCAN+rVV10", "program": "our DFT code", "energy_above_hull_meV_per_atom": 11, "magnetic_order": "none"}, "notes_on_the_results": {"notes": ["Aligned by the mean electrostatic potential, HSE06's valence-band top lies 0.27 eV below r²SCAN+rVV10's, and its conduction-band bottom 0.13 eV above r²SCAN+rVV10's, whose gap is 1.05 eV with the supercell's settings. Unless it is said below, a deep level stays put while those edges move, so its depth changes by that edge's shift.", "The level (+1/0) isn't settled, since if the localised hole comes out too deep, it comes out too near the valence band. The crossing (+1/−1) doesn't depend on that, and lies 0.58 eV above the valence-band top. At the level (0/−1) the hole is localised on a pair of Se that were 3.54 Å apart. Its energy is taken from the orbital that it empties, in the distorted cell with that orbital filled, since r²SCAN would spread it out, and moves with the valence-band top from r²SCAN to HSE06.", "At a charge of +1, it has 4 Se at 2.28 to 2.73 Å, where In had 4 Se at 2.50 to 2.63 Å. At a charge of −1, it has 3 Se at 2.41 to 2.68 Å, where In had 4 Se at 2.50 to 2.63 Å (of which 1 Se is now 3.54 Å away), and lies 0.7 Å off the site. At a charge of 0 the defect has the localised hole. It is shared by two Se, which close from 3.54 to 3.14 Å and hold 40% and 29% of its orbital.", "At a charge of −3 it or the atoms near it can rearrange, but the best such structure that was found misses being stable by 0.35 eV where it comes nearest: it has 1 Se at 2.41 Å and 2 In at 2.78 Å, where In had 4 Se at 2.50 to 2.63 Å (of which 3 Se are now 2.99 to 3.58 Å away), and lies 1.1 Å off the site, and one Se atom has moved 0.8 Å away from the defect's site.", "These energies put the crystal 11 meV per atom above its competing phases of other formulas, which is within the functional's error, so it is taken as level with them, which narrows the chemical potentials' range or fixes them.", "At a charge of 0 the defect can capture an electron from the conduction-band bottom, which frees 0.55 eV. The atoms then move, by 4.1 amu^½ Å in mass-weighted distance, and give 0.57 eV to phonons, which is more than that, so it gives off no light. Of that relaxation, 0.15 eV is the correction for the cell's size, mostly for the ions' polarisation beyond it. The motion and its forces are only those within the cell. By the forces that set off that motion, the phonons' mean energy is 21 meV, and so the Huang–Rhys factor is 27. The two states' parabolas cross 0.00 eV up, which is the classical barrier to capture without light. Any error in HSE06's gap passes into these energies. Stiff modes rule the phonons' mean energy, so the Huang–Rhys factor is a lower bound. In our tests in GaN, this method's emission peaks were 0.15 to 0.9 eV too low.", "These numbers aren't settled, and are only for information. Counted from the valence-band top, the runs put the level (+1/0) at 0.27 eV.", "The remaining notes are on the crystal's structure and ground state.", "At its size, the gap in r²SCAN+rVV10 is typically 20 to 40% too narrow, by our tests, and can be under half the real one."]}, "run_times": {"this_property": ["Our DFT code, r²SCAN single point, 2 runs (9 atoms): 5 s (72 k-points) and 7 s (225 k-points) on 4 vCPUs.", "Our DFT code, r²SCAN single point with band energies, 2 runs (9 atoms, 72 k-points): 6 s (bands at 4 k-points) and 10 s (bands at 59 k-points) on 4 vCPUs.", "Our DFT code, HSE06 single point (9 atoms, 98 k-points): 62 s on 16 vCPUs (Intel Xeon).", "Our DFT code, r²SCAN single point with band energies (9 atoms, 98 k-points, bands at 4 k-points): 7 s on 4 vCPUs (Intel Xeon 6975P-C).", "Our DFT code, r²SCAN DFPT Γ-point phonons, permittivity and Born charges with their ground state (9 atoms, 144 k-points, 288-point k-mesh for the density and further k-points of its own for the field's response): 3.3 min on 4 vCPUs (AMD EPYC 9R45).", "pydefect, finite-size charge corrections, 34 runs: 2 to 5 s each on 4 vCPUs, summing to 93 s.", "Its runs, timed or not, include those on the perfect crystal, and any on an element, but not those behind its hull of competing phases."]}}